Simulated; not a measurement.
{"formula": "BaCaMg6", "space_group": "Amm2", "property": "optical response and colour of a metal", "method": {"name": "r²SCAN", "program": "dft", "known_error": "In our tests on 21 metals, its reflectance near 633 nm missed the measured one by 4 percentage points in the median, but by 19 to 28 in copper, TiN and AuAl₂, and in an earlier test by 38 in VN."}, "notes": ["The spectrum is that of independent particles, without local fields or spin–orbit coupling. The free electrons' damping isn't calculated, but taken as 0.1 eV. The transitions between bands are smeared by 0.1 eV, and their lifetimes, which would smooth peaks and dips, are left out.", "A reflectance is a flat surface's at normal incidence, and the colour is that of its mirror reflection in daylight. They and ε are means over polarisations. The film is free-standing and has that mean ε, and the sunlight is AM1.5G. The sphere is far smaller than the wavelength, and a value for a range is a mean over photon energy.", "The lowest plasmon is taken as the first energy at which ε₁ rises through zero with an ε₂ under 2, or under 5 if that zero is sharp. The strongest peak of energy loss can lie far higher. Over 8 eV ε₁ often grazes zero, so the plasmon can be many eV wide, and another zero could have counted. Its energy hasn't been tested against measurement."], "values": {"unscreened_plasma_energy_of_free_electrons_eV": 3.38, "least_unscreened_plasma_energy_over_polarisations_eV": 3.33, "polarisation_of_plasmon_and_onset": "none, as they are those of the mean ε", "lowest_plasmon_eV": 9.55, "interband_onset_eV": null, "reflectance_percent": {"450 nm": 69, "550 nm": 75, "633 nm": 77, "650 nm": 78}, "permittivity_at_633_nm": {"ε1": -14, "ε2": 9.0}, "interband_ε2": {"0.5 eV": 127, "0.75 eV": 57, "1 eV": 41, "1.25 eV": 30, "1.5 eV": 20, "2 eV": 8.7, "3 eV": 4.6, "5 eV": 2.0}, "plasmonic_quality_−ε1/ε2_at_633_nm": 1.6, "colour_CIELAB": {"L*": 89, "a*": -1, "b*": 5, "C*": 5}, "sunlight_absorbed_by_an_opaque_piece_percent": 23, "daylight_through_a_10_nm_film_percent": 39, "width_of_hyperbolic_range_eV": 0.0, "absorption_of_a_small_sphere_in_water_um2_per_um3": {"400 to 700 nm": 27, "700 to 1350 nm": 3.2}, "mean_interband_ε2_from_800_to_2500_nm": 48}, "structure": {"cell": {"a": 5.313, "b": 7.578, "c": 11.922}, "sites": [["Ba", "2a", 0, 0, 0], ["Ca", "2b", 0.5, 0, 0.2901], ["Mg", "2a", 0, 0, 0.4783], ["Mg", "2b", 0.5, 0, 0.7997], ["Mg", "4d", 0, 0.2047, 0.7288], ["Mg", "4e", 0.5, 0.204, 0.5583]], "relaxed_in": "r²SCAN", "starting_structure": "a calculated one from the Alexandria database"}, "ground_state": {"method": "r²SCAN", "program": "dft", "energy_above_hull_meV_per_atom": 118, "magnetic_order": "none"}, "notes_on_the_results": {"notes": ["The free electrons' plasma energy is 3.38 eV (3.3 along a, 3.5 along b and 3.4 along c). With the transitions between bands, the lowest plasmon lies at 9.55 eV, where the mean ε₁ rises through zero and ε₂, with the free electrons' part, is 0.17.", "The mean ε₂ of the transitions between bands is already over 1 at 0.3 eV, the lowest energy that is looked at, so no onset is given. A clear window, in which it stays under 1 just above the plasmon, is looked for only where the plasmon lies under 5 eV.", "At 633 nm, depending on the polarisation, it reflects 81% along a, 76% along b and 75% along c, a contrast of 7 points by the unrounded values.", "The absorption of a small sphere of it in water has no strong, clear peak between 0.5 and 5 eV, but rises to 236 μm² per μm³ by 5 eV. The sphere's plasmon needs ε₁ near −3.5 and a small ε₂."]}, "run_times": {"this_property": ["r²SCAN single point with independent-particle optics (8 atoms, 252 k-points, 63-point k-mesh for the optics, 117 bands, k·p interpolation between the k-points): 45 s on 4 vCPUs (AMD EPYC)."]}}